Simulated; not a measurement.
{"formula": "MnIn2Ti2S6", "space_group": "C2/m", "property": "Bader charges", "method": {"name": "r²SCAN, with Bader's analysis of the density", "program": "our DFT code", "known_error": "In our tests on over 100 crystals, our DFT code's and VASP's mean charges of an element differed by 0.01 e in the median, and by about 0.3 e at most, in perchlorates, where our DFT code's match a calculation with all the electrons."}, "notes": ["A Bader charge is not an oxidation state: in a salt it's usually smaller, and in an alloy it also counts how the atoms share the space.", "Our own script averages the atoms' charges, and gives any maximum of the density on a bond between two like atoms of a non-metal or metalloid to those atoms.", "Electrons between the atoms, as in an electride, count as an atom's unless the density has a maximum there.", "The remaining notes are on the crystal's structure and ground state.", "r²SCAN can give a metal moments that are too large, or that the real one lacks, and can choose the wrong order."], "caution": "The crystal's structure or ground state is in some doubt; see the notes after the results.", "values": {"mean_charges_e": {"Mn": 1.29, "In": 0.8, "Ti": 1.84, "S": -1.1}, "mean_basin_volumes_Å3": {"Mn": 11.0, "In": 25.0, "Ti": 9.1, "S": 25.9}}, "structure": {"cell": {"a": 6.159, "b": 10.712, "c": 7.456, "beta": 105.29}, "sites": [["Mn", "2a", 0, 0, 0], ["In", "4h", 0, 0.1623, 0.5], ["Ti", "4g", 0, 0.3332, 0], ["S", "4i", 0.283, 0, 0.8091], ["S", "8j", 0.2349, 0.1745, 0.1947]], "relaxed_in": "r²SCAN", "starting_structure": "a calculated one from the Alexandria database"}, "ground_state": {"method": "r²SCAN", "program": "our DFT code", "energy_above_hull_meV_per_atom": 100, "magnetic_order": "ferromagnetic", "kind_of_order_is_decided_in_this_method": false}, "notes_on_the_results": {"notes": ["The remaining notes are on the crystal's structure and ground state.", "The magnetic order is undecided, since the lowest states are too close to rank with confidence.", "The ground state's bands, in r²SCAN, touch or overlap only slightly, and that functional can close a real gap."]}, "run_times": {"this_property": ["Our DFT code, r²SCAN single point with Bader charges (11 atoms, 360 k-points, spin-polarised): 52 s on 16 vCPUs (AMD EPYC)."]}}